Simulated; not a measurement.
{"formula": "C16H4F10N4", "space_group": "P-1", "property": "orbital make-up of the electronic states", "method": {"name": "r²SCAN+rVV10, with Löwdin's projections of the states", "program": "our DFT code", "known_error": "In our tests on 61 crystals, our DFT code and VASP agreed within 0.05 eV on a centre and 1 point on a share nine times in ten, but another choice of orbitals often changes a share by 10 to 60% of itself, and typically moves a centre by 0.1 eV, or by 0.3 for an early metal's d and 0.7 for a metal's p."}, "notes": ["Our DFT code projects the states on free atoms' orbitals, made orthogonal by Löwdin's method, and our own script averages over energy, so counts and shares are approximate.", "A shell's centre is the mean energy of the middle 80% of its filled states, over all its element's atoms, and its marks are the means around their 10% and 90% points. Its count includes its share of the bonds, so a formally empty shell has one too.", "What a shell has below the lowest energy that is counted, as in the 2s bands of N, O and F, is left out, so its count can be short.", "Energies are from the valence-band top, and states are counted down to −12 eV. A shell may have gaps between its marks, so its centre is a mean and needn't be a level. Weight in a distant band can pull a mark far out, and the centre too.", "The shares of the highest filled and the lowest empty state are means over any states that are degenerate with them. Those within 0.3 eV can differ, since a flatter band nearby can outweigh that state.", "The rest of the states lies in shells that aren't named, such as most elements' outer s, or in no orbital, as between the atoms.", "The remaining notes are on the crystal's structure and ground state.", "In a crystal of molecules, the gap in r²SCAN+rVV10 was typically 35 to 45% narrower than by G₀W₀ in our tests."], "values": {"filled_shells": {"C 2p": {"electrons_per_atom": 2.3, "centre_eV": -5.41, "lower_mark_eV": -9.8, "upper_mark_eV": -1.1}, "H 1s": {"electrons_per_atom": 0.7, "centre_eV": -5.35, "lower_mark_eV": -9.5, "upper_mark_eV": -3.0}, "N 2p": {"electrons_per_atom": 3.5, "centre_eV": -3.27, "lower_mark_eV": -8.5, "upper_mark_eV": -0.4}, "F 2p": {"electrons_per_atom": 5.2, "centre_eV": -5.6, "lower_mark_eV": -9.3, "upper_mark_eV": -3.6}}, "shares_within_0.3_eV_of_the_valence_band_top_percent": {"N 2p": 67, "C 2p": 21, "H 1s": 2, "F 2p": 1, "the rest": 10}, "shares_within_0.3_eV_of_the_conduction_band_bottom_percent": {"C 2p": 58, "N 2p": 40, "the rest": 2}, "shares_of_the_highest_filled_state_percent": {"N 2p": 65, "C 2p": 23, "H 1s": 2, "F 2p": 1, "the rest": 10}, "shares_of_the_lowest_empty_state_percent": {"C 2p": 57, "N 2p": 41, "the rest": 2}}, "structure": {"cell": {"a": 4.786, "b": 7.011, "c": 10.519, "alpha": 86.58, "beta": 83.93, "gamma": 89.34}, "sites": [["C", "2i", 0.0308, 0.3823, 0.2893], ["C", "2i", 0.1518, 0.2062, 0.0838], ["C", "2i", 0.2489, 0.7018, 0.5291], ["C", "2i", 0.2618, 0.3246, 0.1876], ["C", "2i", 0.2956, 0.3972, 0.6483], ["C", "2i", 0.342, 0.8303, 0.4223], ["C", "2i", 0.3873, 0.5245, 0.5438], ["C", "2i", 0.4372, 0.2174, 0.6628], ["H", "2i", 0.231, 0.9652, 0.411], ["H", "2i", 0.3653, 0.1223, 0.7442], ["N", "2i", 0.0347, 0.7481, 0.6152], ["N", "2i", 0.0818, 0.4466, 0.7332], ["F", "2i", 0.062, 0.7044, 0.9654], ["F", "2i", 0.0645, 0.035, 0.1356], ["F", "2i", 0.3564, 0.1792, 0.9904], ["F", "2i", 0.3908, 0.4793, 0.1283], ["F", "2i", 0.4591, 0.2141, 0.2417]], "relaxed_in": "r²SCAN+rVV10", "starting_structure": "a measured one from the Crystallography Open Database"}, "ground_state": {"method": "r²SCAN+rVV10", "program": "our DFT code", "energy_above_hull_meV_per_atom": 212, "magnetic_order": "none"}, "run_times": {"this_property": ["Our DFT code, r²SCAN+rVV10 single point with density of states (34 atoms, 72 k-points, 576-point k-mesh for the density of states): 79 s on 16 vCPUs (AMD EPYC)."]}}